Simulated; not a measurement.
{"formula": "Bi4GeTe7", "space_group": "P-3m1", "property": "an insulator's quasiparticle gap, as photoemission measures it", "method": {"name": "G₀W₀, starting from the crystal as relaxed in r²SCAN+rVV10", "program": "dft", "settings": {"start": "HSE06"}, "as_run": ["G₀W₀ from HSE06, by the DFT code, on the structure that r²SCAN+rVV10 relaxed in the DFT code, with the screening's full dependence on frequency and without spin–orbit coupling or phonons."], "by_quantity": ["band gap, least direct gap: G₀W₀ from HSE06"], "in_general": "One step of many-body perturbation theory corrects a starting functional's band edges for screened exchange and correlation. Excitons, phonons and spin–orbit coupling, which usually lower absorption edges, are left out. Started from r²SCAN it averaged 0.1 eV above 24 simple solids' measured gaps, and started from HSE06 0.3, scattering by 0.2. From r²SCAN, shallow filled d levels left gaps too narrow, by 1.4 eV in CuCl and 0.5 in ZnO, probably partly because our basis is incomplete. The DFT code calculates the quasiparticle levels. Our own scripts extrapolate them in plane waves and k-points, interpolate the corrections onto the crystal's denser bands, and for heavy atoms may estimate spin–orbit coupling from its effect in r²SCAN.", "caveats": ["The real crystal has Ge and Bi partly mixed. This is an ordered model of it."]}, "notes": ["G₀W₀ from HSE06, by the DFT code, on the structure that r²SCAN+rVV10 relaxed in the DFT code, with the screening's full dependence on frequency and without spin–orbit coupling or phonons."], "caution": "Some of these results are doubtful; see the notes after them.", "structure": {"cell": {"a": 4.359, "c": 24.436}, "sites": [["Bi", "2d", "1/3", "2/3", 0.1523], ["Bi", "2d", "1/3", "2/3", 0.4159], ["Ge", "1a", 0, 0, 0], ["Te", "1b", 0, 0, 0.5], ["Te", "2c", 0, 0, 0.2231], ["Te", "2d", "1/3", "2/3", 0.6549], ["Te", "2d", "1/3", "2/3", 0.9329]], "relaxed_in": "r²SCAN+rVV10", "starting_structure": "a calculated one from the Materials Project"}, "values": {"band_gap_by_G₀W₀_from_HSE06_in_eV": 1.02, "least_direct_gap_by_G₀W₀_from_HSE06_in_eV": 1.02, "excess_of_the_least_direct_gap_over_the_band_gap_by_G₀W₀_from_HSE06_in_eV": 0}, "notes_on_the_results": {"notes": ["Band gap by G₀W₀: 1.02 eV, direct, at A.", "In HSE06, G₀W₀'s two edge states lie 0.97 eV apart. With bare exact exchange in place of HSE06's exchange and correlation they would lie 4.5 eV apart, so screening takes back 3.5 eV. The quasiparticles' weights Z are 0.77 at the top and 0.79 at the bottom.", "Convergence: 36 k-points, with the screening and the empty bands cut off at 100 eV, give an unconverged 0.92 eV. Extrapolating the mesh, from 16 and 36 points, changes that by +0.02 eV. Extrapolating the basis, by runs with harder PAW files and cutoffs of up to 260 eV on a coarser mesh, from r²SCAN, and by a remainder that is fitted to higher cutoffs in small cells, changes it by +0.08 eV. An edge lies between the mesh's points, where the correction is interpolated. The numerical error is about ±0.06 eV, mostly from the basis.", "Spin–orbit coupling on Bi and Te can narrow the gap by tenths of an eV or more where their p or d states form a band edge, above all a degenerate one. It leaves r²SCAN with little or no gap, so its effect isn't estimated."], "on_the_method": {"caveats": ["An edge lies between the mesh's points, where the correction is interpolated. The numerical error is about ±0.06 eV, mostly from the basis."], "uncertainty_of_the_calculation": {"band gap": "0.06 eV"}}}, "run_times": {"this_calculation": ["G₀W₀@HSE06 quasiparticle energies with their ground state (12 atoms, 16 k-points, 1,006 bands, 100 eV screening cutoff): 68 s on 16 vCPUs (AMD EPYC).", "G₀W₀@HSE06 quasiparticle energies with their ground state (12 atoms, 36 k-points, 1,006 bands, 100 eV screening cutoff): 2.0 min on 60 vCPUs (AMD EPYC).", "G₀W₀@r²SCAN quasiparticle energies with their ground state, 2 runs (12 atoms, 4 k-points): 18 s (1,006 bands, 100 eV screening cutoff) and 40 s (1,092 bands, 105 eV screening cutoff) on 4 vCPUs (AMD EPYC).", "G₀W₀@r²SCAN quasiparticle energies with their ground state (12 atoms, 4 k-points, 2,044 bands, 165 eV screening cutoff): 36 s on 16 vCPUs (Intel Xeon).", "G₀W₀@r²SCAN quasiparticle energies with their ground state (12 atoms, 4 k-points, 3,937 bands, 260 eV screening cutoff): 96 s on 60 vCPUs (Intel Xeon).", "r²SCAN+rVV10 single point with band energies (12 atoms, 98 k-points, bands at 5 k-points): 15 s on 4 vCPUs (AMD EPYC).", "r²SCAN single point, 2 runs (12 atoms): 7 s (27 k-points) and 13 s (144 k-points) on 4 vCPUs (AMD EPYC).", "r²SCAN single point with band energies (12 atoms, 98 k-points, bands at 39 k-points): 8 s on 16 vCPUs (AMD EPYC).", "r²SCAN single point with band energies, 2 runs (12 atoms, 98 k-points): 11 s (bands at 3 k-points) and 25 s (bands at 1 k-point) on 4 vCPUs (AMD EPYC).", "r²SCAN+SOC single point with band energies (12 atoms, 36 k-points, with a search for the band edges over many further k-points): 22 s on 16 vCPUs (AMD EPYC).", "Together these used 4.4 vCPU-hours."]}}